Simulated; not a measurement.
{"formula": "HoNi2Ge2", "space_group": "I4/mmm", "property": "surface energy and work function", "of": {"face": "(0 0 1)", "terminations": ["Ge, with 2 Ni at 1.18 Å beneath it as cut", "Ho, with Ge at 1.25 Å beneath it as cut"]}, "method": {"name": "r²SCAN on a slab", "program": "our DFT code", "known_error": "In our r²SCAN tests, work functions were 0.2 eV too low on average and up to 0.7 (37 faces of 16 crystals), and five elements' mean surface energies within 21% of measurement; compounds' are untested."}, "notes": ["The slab has no spin, so any moment that Ni would take up at the face is left out.", "The surface stress is rough: in our test on one face of a metal, it went from 0.8 to 1.9 N/m with the mesh and the thickness.", "The cut breaks 24.7 Ho–Ge (3.11 Å), 24.7 Ho–Ni (3.15 Å) and 6.2 Ge–Ge (2.50 Å) bonds per nm², for the two new faces together.", "The slab's two sides differ, so its energy and stress are their means, and any pair of numbers is in the order of the terminations.", "The slab is bare and stoichiometric. A learned potential (PET-OMat) chose its cut and starting positions, from which r²SCAN relaxed it, with its middle held. A reconstruction may have been missed, and no other thickness was tried.", "The remaining notes are on the crystal's structure and ground state.", "Ho is calculated as trivalent, with its 4f electrons held in the core, so their moment and levels are left out. Its PAW file is pslibrary's, regenerated with an added f projector that was set by agreement with VASP."], "structure": {"cell": {"a": 4.025, "c": 9.697}, "sites": [["Ho", "2a", 0, 0, 0], ["Ni", "4d", 0, 0.5, 0.25], ["Ge", "4e", 0, 0, 0.3712]], "relaxed_in": "r²SCAN", "starting_structure": "a calculated one from the Materials Project", "slab": {"atoms": 15, "thickness_A": 14.5, "surface_cell": {"a": 4.03, "b": 4.03, "gamma": 90.0}}}, "values": {"mean_surface_energy_J_per_m2": 1.52, "work_function_eV": [4.56, 2.88], "mean_tensile_surface_stress_averaged_over_directions_N_per_m": 0.2, "outer_atoms_move_out_from_slab_middle_A": [{"Ge": -0.07}, {"Ho": -0.43}]}, "ground_state": {"method": "r²SCAN", "program": "our DFT code", "energy_above_hull_meV_per_atom": 0, "magnetic_order_without_4f_moments": "none"}, "run_times": {"this_property": ["The learned potential PET-OMat, first guess at the structure, which DFT may not use (5 atoms): 7 s on 4 vCPUs (AMD EPYC).", "The learned potential PET-OMat, screening and relaxations of candidate slabs, 3 runs (at most 112 atoms): from 41 s (1 face) to 3.2 min (13 faces) on 16 vCPUs (AMD EPYC), summing to 4.6 min.", "Our DFT code, r²SCAN relaxation in a fixed cell, 4 runs (cell with vacuum): from 17 s (15 atoms, 81 k-points, 4 steps) to 93 s (40 atoms, 36 k-points, 6 steps) on 16 vCPUs (AMD EPYC), summing to 3.6 min.", "Our DFT code, r²SCAN single point, 4 runs: from 26 s (10 atoms, 1,512 k-points) to 1.9 min (40 atoms, 84 k-points, cell with vacuum) on 16 vCPUs (AMD EPYC), summing to 5.0 min.", "Our DFT code, r²SCAN single point, 4 runs: from 14 s (5 atoms, 14×14×14 k-mesh) to 62 s (5 atoms, 2,548 k-points) on 4 vCPUs (AMD EPYC), summing to 3.1 min.", "Together these used 3.7 vCPU-hours.", "These runs were for 4 cuts of its faces together."]}}